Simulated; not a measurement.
{"formula": "C12H8Br2O2S", "space_group": "C2/c", "property": "spin–orbit splittings at the band edges", "method": {"name": "r²SCAN with spin–orbit coupling", "program": "dft", "known_error": "In our tests on 11 semiconductors with no atom heavier than tellurium, r²SCAN's split-off energies were typically 5% under the measured ones (in Carrier and Wei, arXiv:cond-mat/0403409), while its gaps are usually too narrow, and its spin splittings have had only one test against measurement (Sakano et al., arXiv:1205.3005)."}, "notes": ["The bands, and so the gap, were made self-consistent with spin–orbit coupling, with no atom moved.", "The crystal has an inversion, which with time reversal keeps every level twofold, so no band's spins are split.", "Coordinates of k are in the reciprocal axes of the conventional cell.", "The remaining notes are on the crystal's structure and ground state.", "In a crystal of molecules, the gap in r²SCAN+rVV10 was typically 35 to 45% narrower than by G₀W₀ in our tests."], "structure": {"cell": {"a": 23.54, "b": 4.886, "c": 11.973, "beta": 117.96}, "sites": [["C", "8f", 0.0544, 0.2185, 0.4529], ["C", "8f", 0.0612, 0.0988, 0.3545], ["C", "8f", 0.1013, 0.3956, 0.5349], ["C", "8f", 0.1142, 0.1542, 0.3359], ["C", "8f", 0.1536, 0.4523, 0.515], ["C", "8f", 0.1611, 0.3341, 0.4171], ["H", "8f", 0.0126, 0.1784, 0.4658], ["H", "8f", 0.0966, 0.4877, 0.6123], ["H", "8f", 0.119, 0.0558, 0.2597], ["H", "8f", 0.2027, 0.3797, 0.4045], ["O", "8f", 0.0257, 0.2699, 0.6792], ["S", "4e", 0, 0.8774, 0.25], ["Br", "8f", 0.2159, 0.2983, 0.1279]], "relaxed_in": "r²SCAN+rVV10", "starting_structure": "a measured one from the Crystallography Open Database"}, "values": {"r²SCAN_gap_without_the_coupling_eV": 3.61, "r²SCAN_gap_with_the_coupling_eV": 3.59, "valence_top_at": "near k = (0.19, 0.47, 0.42)", "conduction_bottom_at": "zone-boundary point k = (1, 0, 0)", "valence_spin_splitting_meV": 0, "valence_spin_splitting_coefficient_α_eV_Å": 0, "conduction_spin_splitting_meV": 0, "conduction_spin_splitting_coefficient_α_eV_Å": 0}, "ground_state": {"method": "r²SCAN+rVV10", "program": "dft", "energy_above_hull_meV_per_atom": 268, "magnetic_order": "none"}, "notes_on_the_results": {"notes": ["Without the coupling, the conduction edge at the zone-boundary point k = (1, 0, 0) has three levels within 298 meV. With it, the second pair of levels there lies 77 meV higher than the first, and the third 298 meV higher. The closest fit to one threefold level has a split-off energy of under 1 meV. That doesn't count as a value, since unrelated levels can fit so small an energy by chance.", "Without the coupling, the valence edge isn't a threefold level that lies clear of the other bands, so it gets no split-off energy.", "The remaining notes are on the crystal's structure and ground state.", "Its volume ends 7% smaller than in the measured structure from which it began. The calculation leaves out thermal and zero-point expansion."]}, "run_times": {"this_property": ["r²SCAN single point, 2 runs (50 atoms): 4 s (20 k-points) and 10 s (64 k-points) on 16 vCPUs (AMD EPYC).", "r²SCAN single point with band energies, 2 runs (50 atoms, 20 k-points): 10 s (bands at 57 k-points) and 18 s (bands at 52 k-points) on 16 vCPUs.", "r²SCAN+SOC single point with band energies (50 atoms, 20 k-points, with a search for the band edges over many further k-points): 21 s on 16 vCPUs (AMD EPYC).", "Together these used 17 vCPU-minutes."]}}